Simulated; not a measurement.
{"step": "Al(N(CH3)2)3F* → Al(N(CH3)2)3* + F*", "face": "IrAl(110)", "about": "Part of a network of reactions for the thermal atomic layer deposition of IrAl on itself. The slab was cut from the crystal at rev-vdW-DF2's lattice (a = 3.006 Å), and is 6.5 Å thick, with its lowest 50% of atoms held and Al and Ir outermost. In rev-vdW-DF2 it had the lowest surface energy, by only 1 to 3%, of 8 endings of 5 low-index faces that aren't polar, each in its smallest cell, at chemical potentials midway between those of the film's equilibria with its two neighbouring solids. In rev-vdW-DF2's tests of this slab with Cl, CO and an adatom, a finer k-mesh than the energies' moved an energy of adsorption by up to 0.04 eV (2.2%), a wider cell (where the site was the same) by 0.02 eV (1.0%), and more held layers by 0.08 eV (4.1%), where the percentages are of those energies' mean size.", "method": "Plane-wave PAW DFT in our DFT code. rev-vdW-DF2 made the structures and vibrations, from starts that learned potentials proposed, and r²SCAN+rVV10, optB88-vdW and RPBE are single points on those structures. optB88-vdW is close kin to rev-vdW-DF2, so their agreement shows little, and RPBE has no dispersion, so it binds large fragments too weakly. A star marks what is adsorbed. Each fragment is alone in its cell on a clean face, where a film that grows is crowded and rough. Energies are electronic, with no zero-point energy unless they say so. The slab is Al56Ir56, with its lowest 56 atoms held, in a cell of 1.79 nm² by 25 Å, with a dipole correction. Its k-mesh is 2×2 shifted for structures and 2×2 shifted for energies, which are extrapolated from a Gaussian smearing of 0.2 eV. Each energy had a search for lower electronic states. rev-vdW-DF2's also tested for a magnet, and the other methods have spin only where it found one. Wavenumbers are with the slab held still, so by the reduced mass the stretch of a bond to one of its atoms is too low, by up to about half where that atom is much the lighter. Reactants and products are each at their lowest found, and apart, from runs that aren't among those timed here. For a metal complex that any cycle doses, a whole silane, H2, O2, O3 and N2O, that is only among the forms in which it lands from the gas. Atoms count as bonded within 1.22 times the sum of their covalent radii plus 0.1 Å, and hollows of different stacking aren't told apart.", "search": "The learned potential PET-MAD began 18 scans and 40 guesses with the bonds half made, and refined the lowest, which it also tried at 24 other places. Another learned potential climbed from 32 copies of the lowest tops. DFT tried 2 of the lowest paths, and a lower one may exist. Moves between sites and conformers are taken to be faster than the step. One calculator jumped between all these structures, which is the likely cause of any warning on its trajectory's energy.", "known_errors": ["Against 15 barriers of small molecules on Ru, Rh, Ir and NiAl, derived from measurements (three are those of functionals that match molecular beams, one of them RPBE), the mean absolute error was 0.41 eV (46% of the mean size) in rev-vdW-DF2, 0.50 (55%) in r²SCAN+rVV10, 0.35 (39%) in optB88-vdW and 0.16 (18%) in RPBE. On average rev-vdW-DF2 put the 7 from the gas 0.56 eV (77%) too low, the 5 splittings on the surface 0.29 eV (31%) too low and the 3 recombinations 0.28 eV (22%) too high. In rev-vdW-DF2, 29 differences between them of over 0.2 eV (0.87 on average) were 58% off, and 86% had the right sign. So rev-vdW-DF2 missed our pass mark (0.2 eV and 25%, with differences under 50% off and 85% right in sign). RPBE met it. Trends between faces are barely tested. No measured case had a halogen, a precursor or a large ligand, or was on Mo or a silicide.", "In all 26 whole reactions that were checked against tabulated enthalpies (of metal halides, carbonyls and RuO₄), all four methods put the way from the gaseous precursor to the film too far uphill, by a mean 1.6 to 1.9 eV a molecule (47% to 57% of the mean size). Their spread doesn't show this error, and how it's shared among the steps is unknown.", "A random 162 steps were searched again on PET-MAD alone, about three times as hard and from another seed. In rev-vdW-DF2 its top was over 0.1 eV lower (about 14% of a typical barrier) in 24, and that much higher in 11. Only 10 of the lower ones were converged saddles that lead to the products, and those were at most 0.5 eV lower.", "As a test of the program alone, VASP made r²SCAN+rVV10 single points on the same structures for 1099 steps of smaller fragments without spin. Its barriers differed from our DFT code's by a mean 0.004 eV (0.6% of their mean size), and by at most 0.03."], "outcome": "The top is a saddle that was converged on DFT's forces, with a negative curvature along its mode. DFT relaxations from its two sides gave the structures before and after it. Those could stop at 0.05 eV/Å, so either may be a shelf and no true minimum.", "top_above_the_reactants_eV": {"rev-vdW-DF2": 0.95, "r²SCAN+rVV10": 0.97, "optB88-vdW": 1.01, "RPBE": 0.69, "range": "0.32 eV, 35% of their mean size (0.06 eV without RPBE)"}, "reaction_energy_eV": {"rev-vdW-DF2": 0.47, "r²SCAN+rVV10": 0.69, "optB88-vdW": 0.37, "RPBE": -0.09, "range": "0.78 eV, 193% of their mean size (0.32 eV without RPBE)", "signs": "differ, but only by RPBE's"}, "rates": {"about": "By transition-state theory, at kT/h over the highest in free energy of the top and the two sides, with no tunnelling, diffusion or count of equivalent paths. Where two fragments meet, a constant is per site, and is to be multiplied by both coverages. The adsorbate's atoms vibrate harmonically on a rigid slab, with imaginary modes and those under 50 cm⁻¹ raised to that, which understates the entropy of what is loosely bound.", "°C": [200, 300, 400], "forward": {"rev-vdW-DF2_zero_point_change_to_the_top_eV": -0.08, "rev-vdW-DF2_prefactor_over_the_top_at_300_°C_per_s": "3.6e+13", "log10_rate_constant_per_s": {"rev-vdW-DF2": [4.2, 5.9, 7.1], "r²SCAN+rVV10": [4.0, 5.8, 7.0], "optB88-vdW": [3.6, 5.4, 6.7], "RPBE": [7.0, 8.2, 9.1], "range": [3.4, 2.8, 2.4], "range_without_RPBE": [0.6, 0.5, 0.4]}}, "backward": {"rev-vdW-DF2_zero_point_change_to_the_top_eV": 0.03, "rev-vdW-DF2_prefactor_over_the_top_at_300_°C_per_s": "8.6e+11", "log10_rate_constant_per_s": {"rev-vdW-DF2": [6.5, 7.4, 8.1], "r²SCAN+rVV10": [8.7, 9.2, 9.6], "optB88-vdW": [4.9, 6.1, 6.9], "RPBE": [3.4, 4.9, 5.9], "range": [5.3, 4.3, 3.7], "range_without_RPBE": [3.8, 3.1, 2.7]}}}, "in_rev-vdW-DF2": {"apart": {"Al(N(CH3)2)3F*": "Al to 2 Al; N to 1 Al (×2); N to 1 Ir", "Al(N(CH3)2)3*": "Al to 2 Al and 1 Ir; N to 1 Al (×2)", "F*": "F to 1 Al"}, "along_the_path": {"before": {"eV_against_the_top_on_the_structures_mesh": -0.14, "parting_Al1–F29_Å": 1.96, "bonded": "Al to 2 Al and 2 Ir; N to 1 Al; N to 1 Ir; F to 1 Al"}, "top": {"eV_against_the_top_on_the_structures_mesh": 0.0, "parting_Al1–F29_Å": 2.84, "bonded": "Al to 1 Al and 2 Ir; N to 1 Al; N to 1 Ir; F to 1 Al"}, "after": {"eV_against_the_top_on_the_structures_mesh": -0.03, "parting_Al1–F29_Å": 3.26, "bonded": "Al to 1 Al and 2 Ir; N to 1 Al; N to 1 Ir; F to 1 Al"}}, "at_the_top": {"bonds_to_the_slab_Å": {"Al1–Ir(s)": [2.63, 2.85], "Al1–Al(s)": [2.76], "N15–Al(s)": [2.02], "N24–Ir(s)": [2.25], "F29–Al(s)": [1.75]}, "own_bonds_Å": {"Al1–N6": 1.83, "C2–N6": 1.44, "N6–C7": 1.44, "Al1–N15": 2.0, "C11–N15": 1.49, "N15–C16": 1.48, "Al1–N24": 1.96, "C20–N24": 1.48, "N24–C25": 1.48}, "bader_charge_e": -0.65, "bader_charges_e": {"Al1": 2.32, "C2": 0.36, "N6": -1.31, "C7": 0.37, "C11": 0.28, "N15": -1.47, "C16": 0.3, "C20": 0.31, "N24": -1.2, "C25": 0.27, "F29": -0.88}, "work_function_eV": {"clean": 5.18, "with_it": 4.55}, "d_band_centre_of_the_bonded_atoms_when_clean_eV": -1.7, "largest_move_of_a_slab_atom_Å": 0.4, "wavenumbers_cm-1": "16i 57 62 69 86 90 99 150 154 160 169 188 196 210 219 223 233 248 264 285 292 298 316 346 363 379 410 439 480 484 518 545 585 880 902 963 991 1011 1048 1062 1067 1069 1085 1095 1097 1122 1127 1170 1191 1193 1231 1376 1380 1387 1399 1404 1406 1410 1412 1416 1420 1427 1430 1433 1437 1445 1453 1459 1463 2826 2837 2847 2868 2868 2872 2890 2905 2922 2928 2957 2963 2968 2972 2992 2993 3056 3083", "structure_Å": "Al1 0.00 0.00 2.19; C2 0.03 -0.42 4.99; H3 -0.87 -0.38 5.64; H4 0.40 0.61 4.90; H5 0.80 -1.00 5.55; N6 -0.25 -1.00 3.70; C7 -0.76 -2.34 3.80; H8 -1.00 -2.74 2.81; H9 -1.68 -2.38 4.42; H10 -0.02 -3.03 4.27; C11 -2.49 0.98 2.90; H12 -3.35 1.61 2.66; H13 -2.41 0.88 4.00; H14 -2.67 -0.03 2.50; N15 -1.23 1.56 2.36; C16 -1.05 2.84 3.09; H17 -2.02 3.36 3.17; H18 -0.65 2.68 4.11; H19 -0.39 3.53 2.54; C20 2.05 2.13 2.79; H21 3.07 2.46 2.51; H22 1.35 2.88 2.42; H23 1.99 2.10 3.89; N24 1.79 0.79 2.22; C25 2.85 -0.06 2.81; H26 3.85 0.34 2.55; H27 2.77 -1.10 2.51; H28 2.77 -0.02 3.92; F29 1.46 -2.40 1.72; Al(s) -1.10 1.74 0.35; Ir(s) -0.91 -0.86 -0.13; Ir(s) 1.59 0.86 -0.02; Al(s) 1.54 -1.82 0.08"}}, "notes": ["Whatever has over nine atoms other than H is in a wider cell than the rest. Each energy is taken against its own cell's clean slab."], "run_times": ["a search for a fragment's poses with the learned potential PET-MAD (141 atoms): 1,155 s on 16 vCPUs (Intel Xeon).", "a search for a step's saddles with the learned potential PET-MAD (141 atoms): 1,672 s on 16 vCPUs (AMD EPYC).", "rev-vdW-DF2 search for a saddle and its ends in our DFT code, with the learned potential PET-MAD choosing the steps (141 atoms): 2,350 s on 16 vCPUs (Intel Xeon).", "rev-vdW-DF2 relaxation of a slab in our DFT code (112 atoms): 81 s on 16 vCPUs (AMD EPYC).", "rev-vdW-DF2 single point on a slab in our DFT code, with a search for lower electronic states, 3 runs (112 to 141 atoms): 57 to 543 s each on 16 vCPUs (AMD EPYC).", "r²SCAN+rVV10 single point on a slab in our DFT code, with a search for lower electronic states, 2 runs (112 to 141 atoms): 245 to 314 s each on 16 vCPUs (AMD EPYC, Intel Xeon).", "optB88-vdW single point on a slab in our DFT code, with a search for lower electronic states, 2 runs (112 to 141 atoms): 75 to 227 s each on 16 vCPUs (AMD EPYC, Intel Xeon).", "RPBE single point on a slab in our DFT code, with a search for lower electronic states, 2 runs (112 to 141 atoms): 50 to 74 s each on 16 vCPUs (AMD EPYC, Intel Xeon).", "searches for saddles and their ends with a learned potential, and not DFT (141 atoms): 30 s on one shared H100.", "rev-vdW-DF2 force constants of an adsorbate by finite differences in our DFT code, 5 runs (141 atoms): 1,017 to 3,881 s each on 16 vCPUs (AMD EPYC, Intel Xeon)."]}